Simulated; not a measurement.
{"formula": "Tm2Ru2O7", "space_group": "Fd-3m", "property": "a calculation that gave no result", "of": {"calculation": "the electrons' response", "settings": {"functional": "hse06"}}, "method": {"name": "the electrons' response in HSE06, for the crystal as relaxed in r²SCAN", "program": "our DFT code"}, "notes": ["The remaining notes are on the crystal's structure and ground state.", "Tm is calculated as trivalent, with its 4f electrons held in the core, so their moment and levels are left out. Its PAW file is pslibrary's, regenerated with an added f projector that was set by agreement with VASP.", "Tm's empty 4f level may really lie below the conduction band, and narrow the gap.", "r²SCAN can choose the wrong magnetic order, or give one to a crystal that really has none."], "caution": "The crystal's structure or ground state is in some doubt; see the notes after the results.", "structure": {"origin_choice": 2, "cell": {"a": 10.048}, "sites": [["Tm", "16c", 0, 0, 0], ["Ru", "16d", 0.5, 0.5, 0.5], ["O", "8a", 0.125, 0.125, 0.125], ["O", "48f", 0.4109, 0.125, 0.125]], "relaxed_in": "r²SCAN", "starting_structure": "a calculated one from the Materials Project"}, "ground_state": {"method": "r²SCAN", "program": "our DFT code", "energy_above_hull_meV_per_atom": 0, "magnetic_order_without_4f_moments": "antiferromagnetic", "kind_of_order_is_decided_in_this_method": false}, "notes_on_the_results": {"notes": ["It was stopped before it finished.", "The remaining notes are on the crystal's structure and ground state.", "The magnetic order is undecided, since the states that were compared may fill their orbitals differently.", "In its magnetic order, a distortion shifts atoms by up to 0.02 Å, which is averaged out in the structure that is given.", "Without a U, the gap in r²SCAN of a compound with moments on an open d shell can be several times too narrow.", "The ground state leaves out spin–orbit coupling, which is strong on Ru, and can change or remove the moments, and with them the order and any gap."]}, "run_times": {"this_calculation": ["Our DFT code, HSE06 single point (44 atoms, 3×3×3 k-mesh, spin-polarised): 13 min on 16 vCPUs (AMD EPYC).", "Our DFT code, HSE06 DFPT permittivity and Born charges with their ground state, unfinished (44 atoms, 3×3×3 k-mesh, spin-polarised): 10 h on 32 vCPUs (AMD EPYC).", "Together these used 323 vCPU-hours."]}}